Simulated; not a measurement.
{"formula": "Gd2(C2O4)(HPO3)2·4H2O", "space_group": "P-1", "property": "Mössbauer parameters", "of": {"nucleus": "155Gd"}, "method": {"name": "r²SCAN", "program": "dft", "known_error": "In our tests its isomer shifts missed 17 measured ones by 0.02 mm/s on average, of a range of 0.7."}, "notes": ["The parameters are for atoms at rest. Velocities are for the γ ray of 86.5 keV. The coupling is eQVzz, for the ground level's tabulated quadrupole moment Q of +1270 mb (Stone, IAEA, INDC(NDS)-0833, 2021).", "The isomer shift is against a source in SmPd₃, from the density at the nucleus by a straight line that is fitted to the measured shifts of 17 sites. Thirteen of those sites are in closely related silicides, and none is in an oxide. In our tests on three metals, Vzz was 0.4 to 1.6 times the measured one.", "Spin–orbit coupling is left out, which can move the gradients at and beside Gd. In our tests it moved some heavy elements' by next to nothing, and Bi's in Bi₂Se₃ by over half.", "The gradients are those of the magnetic state, whose order, uneven filling of the orbitals or slight distortion can give a site a gradient or an asymmetry that the structure's symmetry forbids.", "Where the asymmetry is near 1, the signs and Vzz's axis say little.", "The remaining notes are on the crystal's structure and ground state.", "The gap in r²SCAN is typically 20 to 30% too narrow, by our tests.", "r²SCAN can choose the wrong magnetic order, or give one to a crystal that really has none."], "caution": "The crystal's structure or ground state is in some doubt; see the notes after the results.", "structure": {"cell": {"a": 6.531, "b": 6.924, "c": 7.572, "alpha": 110.36, "beta": 94.65, "gamma": 90.61}, "sites": [["Gd", "2i", 0.1273, 0.223, 0.4349], ["H", "2i", 0.1699, 0.5172, 0.8251], ["H", "2i", 0.281, 0.3264, 0.86], ["H", "2i", 0.3887, 0.7119, 0.2992], ["H", "2i", 0.5519, 0.1563, 0.9348], ["H", "2i", 0.5378, 0.7628, 0.8717], ["C", "2i", 0.0664, 0.9096, 0.0011], ["P", "2i", 0.3306, 0.7474, 0.4808], ["O", "2i", 0.0605, 0.7582, 0.8492], ["O", "2i", 0.1702, 0.9276, 0.1524], ["O", "2i", 0.1805, 0.5709, 0.4701], ["O", "2i", 0.2011, 0.9412, 0.5379], ["O", "2i", 0.2025, 0.3724, 0.7666], ["O", "2i", 0.4308, 0.2163, 0.9951], ["O", "2i", 0.4745, 0.2329, 0.3899]], "relaxed_in": "r²SCAN", "starting_structure": "a measured one from the Crystallography Open Database"}, "values": {"sites": {"Gd": {"isomer_shift_mm_per_s": 0.58, "quadrupole_coupling_mm_per_s": 2.23, "Vzz_1e21_V_per_m2": 5.07, "asymmetry": 0.85, "Vzz_axis": "at 47° to its shortest bond (to O)"}}}, "ground_state": {"method": "r²SCAN", "program": "dft", "energy_above_hull_meV_per_atom": 110, "magnetic_order": "antiferromagnetic", "kind_of_order_is_decided_in_this_method": false}, "notes_on_the_results": {"notes": ["No hyperfine field is given, since in our tests at Eu and Gd its contact part was 3 to 8 times the whole measured field.", "The remaining notes are on the crystal's structure and ground state.", "The magnetic order is undecided, since the lowest states are too close to rank with confidence."]}, "run_times": {"this_property": ["r²SCAN single point with electric field gradients (30 atoms, 120 k-points, spin-polarised): 1.9 min on 16 vCPUs (AMD EPYC)."]}}